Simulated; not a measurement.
{"formula": "SrGeO3", "space_group": "P2_1/c", "property": "electric field gradients and quadrupole couplings", "method": {"name": "r²SCAN", "program": "dft", "known_error": "In our tests on 74 crystals, 83 quadrupole couplings of various elements lay typically 10% from the measured ones, and within 25% four times in five, though small ones can be far off."}, "notes": ["The gradients are for atoms at rest. Vzz is the tensor's principal value of largest size. A coupling is the size of eQVzz/h, for the isotope's tabulated quadrupole moment Q (Stone, IAEA, INDC(NDS)-0833, 2021). A site's number counts its element's sites in the structure's order.", "The remaining notes are on the crystal's structure and ground state.", "The gap in r²SCAN is typically 20 to 30% too narrow, by our tests."], "caution": "The crystal's structure or ground state is in some doubt; see the notes after the results.", "values": {"sites": {"Sr": {"Vzz_1e21_V_per_m2": -6.99, "asymmetry": 0.8, "isotope": "87Sr", "quadrupole_coupling_size_MHz": 51.5, "highest_NQR_line_MHz": 8.13}, "Ge": {"Vzz_1e21_V_per_m2": -8.39, "asymmetry": 0.57, "isotope": "73Ge", "quadrupole_coupling_size_MHz": 39.8, "highest_NQR_line_MHz": 6.45}, "O1": {"Vzz_1e21_V_per_m2": 9.25, "asymmetry": 0.45, "Vzz_axis": "towards a neighbouring Ge", "isotope": "17O", "quadrupole_coupling_size_MHz": 5.73, "highest_NQR_line_MHz": 1.66}, "O2": {"Vzz_1e21_V_per_m2": 6.42, "asymmetry": 0.74, "Vzz_axis": "at 26° to its shortest bond (to Ge)", "isotope": "17O", "quadrupole_coupling_size_MHz": 3.98, "highest_NQR_line_MHz": 1.1}, "O3": {"Vzz_1e21_V_per_m2": 7.01, "asymmetry": 0.72, "Vzz_axis": "at 18° to its shortest bond (to Ge)", "isotope": "17O", "quadrupole_coupling_size_MHz": 4.34, "highest_NQR_line_MHz": 1.2}}}, "structure": {"cell": {"a": 6.873, "b": 5.049, "c": 10.247, "beta": 117.75}, "sites": [["Sr", "4e", 0.2163, 0.2378, 0.137], ["Ge", "4e", 0.4096, 0.7502, 0.498], ["O", "4e", 0.1763, 0.7419, 0.0245], ["O", "4e", 0.3402, 0.0646, 0.8846], ["O", "4e", 0.4525, 0.5509, 0.8683]], "relaxed_in": "r²SCAN", "starting_structure": "a calculated one from the Alexandria database"}, "ground_state": {"method": "r²SCAN", "program": "dft", "energy_above_hull_meV_per_atom": 79, "magnetic_order": "none"}, "notes_on_the_results": {"notes": ["By Löwdin's projections, O1's p orbital along the axis of Vzz holds 1.53 electrons, and the two across it 1.76 each on average; O2's p orbital along the axis of Vzz holds 1.56 electrons, and the two across it 1.74 each on average; O3's p orbital along the axis of Vzz holds 1.56 electrons, and the two across it 1.74 each on average. These counts move charge from anions to cations, so they compare only between sites with like neighbours, and to about 0.03 electron. In our tests such counts followed large changes of a gradient, but not always those of about 10%.", "The remaining notes are on the crystal's structure and ground state.", "The crystal lies 79 meV per atom above another structure of this formula, a measured one (COD 1530475) in space group P-1."]}, "run_times": {"this_property": ["r²SCAN single point with electric field gradients (20 atoms, 120 k-points): 10 s on 16 vCPUs (AMD EPYC).", "r²SCAN single point (20 atoms, 120 k-points): 15 s on 16 vCPUs (AMD EPYC).", "Together these used 6.7 vCPU-minutes."]}}